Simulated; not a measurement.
{"formula": "OsO(PO4)", "space_group": "C2/c", "property": "effective masses", "method": {"name": "r²SCAN without spin–orbit coupling or phonons, as the bare bands' conductivity masses, averaged over each edge's carriers at 300 K", "program": "The DFT code and BoltzTraP2 26.3.1"}, "notes": ["A carrier's mass is the harmonic mean over directions.", "The distance to the next band is the least at one k-point, among the states within 0.1 eV of the edge.", "Spin–orbit coupling on its heavy atoms can change the masses markedly.", "The moments are held in their order, which a real crystal may have lost at 300 K. Another order, even of nearly the same energy, can halve or double a heavy mass.", "The remaining notes are on the crystal's structure and ground state.", "With spin–orbit coupling a gap in r²SCAN is usually too narrow, so it needn't be nearer the real one than the gap without.", "The magnetic orders were compared without spin–orbit coupling, which is strong on Os, and can change which is lowest.", "r²SCAN can choose the wrong magnetic order, or give one to a crystal that really has none."], "caution": "Some of these results are doubtful; see the notes after them.", "structure": {"cell": {"a": 6.697, "b": 8.058, "c": 7.122, "beta": 116.26}, "sites": [["Os", "4a", 0, 0, 0], ["P", "4e", 0, 0.329, 0.25], ["O", "4e", 0, 0.9328, 0.25], ["O", "8f", 0.0912, 0.2228, 0.1254], ["O", "8f", 0.1851, 0.4411, 0.4032]], "relaxed_in": "r²SCAN", "starting_structure": "a calculated one from the Open Quantum Materials Database"}, "values": {"electron_mass_mₑ": 3.4, "electron_masses_by_direction_mₑ": {"at 12° from the normal to the bc plane": 2.1, "along b": 3.3, "at 12° from c": 11}, "electron_density_of_states_mass_mₑ": 5.0, "effective_density_of_conduction_states_at_300_K_per_cm3": 2.8e+20, "distance_to_the_next_conduction_band_of_its_spin_eV": 0.06, "hole_mass_mₑ": 0.71, "hole_masses_by_direction_mₑ": {"along c": 0.24, "along b": 9.6, "normal to the bc plane": 16}, "hole_density_of_states_mass_mₑ": 3.1, "effective_density_of_valence_states_at_300_K_per_cm3": 1.3e+20, "distance_to_the_next_valence_band_of_its_spin_eV": 0.0}, "ground_state": {"method": "r²SCAN", "program": "dft", "energy_above_hull_meV_per_atom": 0, "magnetic_order": "antiferromagnetic"}, "notes_on_the_results": {"notes": ["The gap of these bands, 0.69 eV, is well under HSE06's, 1.90, so a light band's mass is probably too light.", "The magnetic cell is twice as large as the crystal's primitive cell. That folds the bands, so the next band can be the same one, brought from another wavevector.", "The remaining notes are on the crystal's structure and ground state.", "Without a U, the gap in r²SCAN of a compound with moments on an open d shell can be several times too narrow."], "on_the_method": {"known_error": "We have no test on magnets or on bands as narrow as its electrons', whose masses depend strongly on the functional, and whose real carriers often hop as small polarons."}}, "run_times": {"this_property": ["r²SCAN single point with band energies, 7 runs (28 atoms, 120 k-points, spin-polarised): from 17 s (bands at 1 k-point) to 84 s (bands at 277 k-points) on 16 vCPUs, summing to 6.3 min.", "BoltzTraP2, band interpolation and Boltzmann transport (28 atoms, 16 bands, 825 irreducible k-points): 34 s on 4 vCPUs (AMD EPYC).", "Together these used 1.7 vCPU-hours."]}}